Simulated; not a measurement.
{"formula": "NiRhNbO6", "space_group": "P4_2nm", "property": "band gap", "method": {"name": "HSE06, without phonons or spin–orbit coupling", "program": "dft", "known_error": "In our tests on 44 magnetic insulators of 3d metals, HSE06 missed the measured gap, mostly an edge of absorption, by 0.7 eV on average, and was usually too wide."}, "notes": ["Whether the gap is direct is judged in the zone of the magnetic cell, which is twice as large as the crystal's primitive cell and folds its bands.", "An atomic sphere holds only a third to three quarters of a 4d or 5d ion's spin.", "The remaining notes are on the crystal's structure and ground state.", "r²SCAN+U can choose the wrong magnetic order, or give one to a crystal that really has none."], "caution": "Some of these results are doubtful; see the notes after them.", "values": {"band_gap_eV": 1.15, "gap_type": "direct", "least_direct_gap_eV": 1.15, "sizes_of_the_largest_moments_within_atomic_spheres_μB": {"Ni": 1.65, "Rh": 0.89, "O": 0.15}}, "structure": {"cell": {"a": 4.615, "c": 9.117}, "sites": [["Ni", "2a", 0, 0, 0], ["Rh", "2a", 0, 0, 0.3346], ["Nb", "2a", 0, 0, 0.6653], ["O", "4c", 0.1947, 0.1947, 0.5015], ["O", "4c", 0.1969, 0.1969, 0.1721], ["O", "4c", 0.2075, 0.2075, 0.8285]], "relaxed_in": "r²SCAN+U (U = 2.4 eV on Ni)", "starting_structure": "a calculated one from the Alexandria database"}, "ground_state": {"method": "r²SCAN+U", "program": "dft", "energy_above_hull_meV_per_atom": 89, "band_gap_eV": 0.31, "magnetic_order": "antiferromagnetic"}, "notes_on_the_results": {"notes": ["HSE06 can hold up moments and open a false gap in a compound of a 4d or 5d metal that is really a metal, as many ruthenates and molybdates are.", "The remaining notes are on the crystal's structure and ground state.", "The ground state leaves out spin–orbit coupling, which is strong on Rh, and can change or remove the moments, and with them the order and any gap."]}, "run_times": {"this_property": ["HSE06 single point with band energies (36 atoms, 32 k-points, bands at 5 k-points, spin-polarised): 2.1 min on 32 vCPUs (AMD EPYC)."]}}